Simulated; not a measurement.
{"formula": "Ba3RhC4", "space_group": "C2/m", "property": "plasma frequency and Fermi velocity", "method": {"name": "r²SCAN", "program": "The DFT code and BoltzTraP2 26.3.1", "known_error": "In our tests on 28 metals, its plasma frequencies missed the measured ones by 13% in the median and were mostly too high, most of all in the magnets Fe and FeSn, at 1.7 and 2.6 times the measured."}, "notes": ["BoltzTraP2 interpolated the bands from 321 irreducible k-points. The sums over the Fermi surface are at 300 K, without spin–orbit coupling. The plasma frequency is Drude's, unscreened. All electrons are taken to have one mean free path λ, which isn't calculated. Correlations that make electrons heavier are left out."], "values": {"plasma_frequency_eV": 2.4, "rms_fermi_velocity_1e5_m_per_s": 3.4, "resistivity_times_mean_free_path_1e-16_ohm_m2": 31.3, "lowest_plasma_frequency_eV": 1.88, "highest_plasma_frequency_eV": 2.71, "resistivity_times_mean_free_path_along_best_axis_1e-16_ohm_m2": 25.7, "resistivity_times_mean_free_path_along_worst_axis_1e-16_ohm_m2": 45.9}, "structure": {"cell": {"a": 17.354, "b": 4.132, "c": 4.937, "beta": 99.87}, "sites": [["Ba", "2a", 0, 0, 0], ["Ba", "4i", 0.1702, 0, 0.7101], ["Rh", "2d", 0, 0.5, 0.5], ["C", "4i", 0.3417, 0, 0.776], ["C", "4i", 0.4033, 0, 0.6631]], "relaxed_in": "r²SCAN", "starting_structure": "a calculated one from the Open Quantum Materials Database"}, "ground_state": {"method": "r²SCAN", "program": "dft", "energy_above_hull_meV_per_atom": 0, "magnetic_order": "none"}, "notes_on_the_results": {"notes": ["The plasma frequency is 2.71 eV along b, 2.53 at 19° from [10−1] and 1.88 at 33° from the normal to the ab plane, with a root mean square of 2.40. On their own k-mesh, these sums have 0.42 states per eV and atom at the Fermi level.", "The resistivity times λ is 25.7 × 10⁻¹⁶ Ω m² along b, 28.6 at 12° from [10−1] and 45.9 at 27° from the normal to the ab plane, with a harmonic mean of 31.3."]}, "run_times": {"this_property": ["r²SCAN single point with band energies, 3 runs (8 atoms, 280 k-points): from 9 s (bands at 321 k-points) to 13 s (bands at 320 k-points) on 16 vCPUs (AMD EPYC), summing to 32 s.", "BoltzTraP2, band interpolation and Boltzmann transport, 2 runs (8 atoms, 2 bands): 2 s (128 irreducible k-points) and 2 s (321 irreducible k-points) on 4 vCPUs (Intel Xeon).", "Together these used 8.8 vCPU-minutes."]}}